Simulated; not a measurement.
{"series": "N in place of O, in a stack of monoclinic HfO₂(010) between Mo(110) electrodes, by its depth", "what_changes": "its depth", "about": "These values are gathered from the members' own records, and the series may have further members that aren't given here. A pair of members is compared in the methods that have both. The methods disagree on it if two put it in opposite orders, each by more than any stated margin, and it's otherwise too close to tell if one is within that margin. Signs are counted likewise. A percentage is null where the mean size is within the margin. Agreement between methods doesn't show that they're right.", "quantities": [{"quantity": "the formation energy at the electrode's Fermi level, with atoms from their elements, in eV", "methods_and_checks": ["Plane-wave PAW DFT, with waves that fade out about a cutoff of 510 eV and end at 561, a shifted 2×2×1 k-mesh and 0.2 eV of Gaussian smearing, extrapolated to none. The meta-GGA r²SCAN relaxed all the atoms, and so did the screened hybrid HSE06 for a defect that was put over 3.5 Å into the oxide. The other values, with the meta-GGA LAK's and the GGA PBEsol's, are single points on r²SCAN's structures. Each functional's last run had a search for lower electronic states, and a free spin unless a note says otherwise. A hybrid gives the oxide the widest gap of these, and is the least suited to the metal. Against 10 measured barriers for electrons, in stacks with stoichiometric interfaces, HSE06 was 1.34 eV off on average (42% of their size), mostly too low. That failed our check, as it did no better between like cases than predicting no change. Against 8 measured barriers for electrons, in stacks with oxidised interfaces, HSE06 was 0.80 eV off on average (25% of their size), mostly too low. That failed our check, as it did no better between like cases than predicting no change. A defect's shift of the barrier had the measured sign in 9 of 9 cases in HSE06, as a median over sites, though 7 of those medians were under 0.1 eV. No formation energy or size of a shift was checked. The cell is neutral, so any charge on the defect comes from the electrodes, whose Fermi level sets it. Every value is for this cell's 9.4 × 10¹³ defects per cm², with no correction to a lone defect. Inside the oxide that density favours smaller charges, lowers a positive defect's levels and raises a negative one's. No value has vibrations or temperature."], "members": [{"member": "1.4 Å from the electrode's outer plane at interface 1, where O79 had two Hf and two Mo", "HSE06": 2.01, "LAK": 2.21, "r²SCAN": 2.1, "PBEsol": 1.89}, {"member": "4.4 Å from the electrode's outer plane at interface 1, in the monoclinic HfO₂, where O105 had three Hf", "HSE06": 3.4, "LAK": 3.49, "r²SCAN": 3.36}, {"member": "7.1 Å from the electrode's outer plane at interface 1, in the monoclinic HfO₂, where O131 had three Hf", "note": "Its charge state is −1 in HSE06, LAK and r²SCAN.", "HSE06": 3.52, "LAK": 3.62, "r²SCAN": 3.48}, {"member": "9.7 Å from the electrode's outer plane at interface 1, in the monoclinic HfO₂, where O155 had three Hf", "note": "Its charge state is −1 in HSE06, LAK and r²SCAN.", "HSE06": 3.59, "LAK": 3.68, "r²SCAN": 3.55}], "agreement": {"margin": 0.05, "all methods": {"on_each_member's_sign": {"agree": 4, "disagree": 0}, "on_each_pair's_order": {"agree": 6, "disagree": 0}}, "LAK against HSE06": {"on_each_member's_sign": {"agree": 4, "disagree": 0}, "on_each_pair's_order": {"agree": 6, "disagree": 0}, "mean_difference": 0.12, "mean_absolute_difference_as_percent_of_the_mean_size": 3.8, "mean_absolute_difference_in_changes_between_members_as_percent_of_their_mean_size": 7.0}, "r²SCAN against HSE06": {"on_each_member's_sign": {"agree": 4, "disagree": 0}, "on_each_pair's_order": {"agree": 6, "disagree": 0}, "mean_difference": -0.0075, "mean_absolute_difference_as_percent_of_the_mean_size": 1.7, "mean_absolute_difference_in_changes_between_members_as_percent_of_their_mean_size": 8.0}}}, {"quantity": "the shift of the electron barrier at the nearer interface, in eV", "methods_and_checks": ["Plane-wave PAW DFT, with waves that fade out about a cutoff of 510 eV and end at 561, a shifted 2×2×1 k-mesh and 0.2 eV of Gaussian smearing, extrapolated to none. The meta-GGA r²SCAN relaxed all the atoms, and so did the screened hybrid HSE06 for a defect that was put over 3.5 Å into the oxide. The other values, with the meta-GGA LAK's and the GGA PBEsol's, are single points on r²SCAN's structures. Each functional's last run had a search for lower electronic states, and a free spin unless a note says otherwise. A hybrid gives the oxide the widest gap of these, and is the least suited to the metal. Against 10 measured barriers for electrons, in stacks with stoichiometric interfaces, HSE06 was 1.34 eV off on average (42% of their size), mostly too low. That failed our check, as it did no better between like cases than predicting no change. Against 8 measured barriers for electrons, in stacks with oxidised interfaces, HSE06 was 0.80 eV off on average (25% of their size), mostly too low. That failed our check, as it did no better between like cases than predicting no change. A defect's shift of the barrier had the measured sign in 9 of 9 cases in HSE06, as a median over sites, though 7 of those medians were under 0.1 eV. No formation energy or size of a shift was checked. The cell is neutral, so any charge on the defect comes from the electrodes, whose Fermi level sets it. Every value is for this cell's 9.4 × 10¹³ defects per cm², with no correction to a lone defect. Inside the oxide that density favours smaller charges, lowers a positive defect's levels and raises a negative one's. No value has vibrations or temperature."], "members": [{"member": "1.4 Å from the electrode's outer plane at interface 1, where O79 had two Hf and two Mo", "HSE06": 0.08, "LAK": 0.08, "r²SCAN": 0.07, "PBEsol": 0.07}, {"member": "4.4 Å from the electrode's outer plane at interface 1, in the monoclinic HfO₂, where O105 had three Hf", "HSE06": 0.26, "LAK": 0.28, "r²SCAN": 0.27}], "agreement": {"margin": 0.02, "all methods": {"on_each_member's_sign": {"agree": 2, "disagree": 0}, "on_each_pair's_order": {"agree": 1, "disagree": 0}}, "LAK against HSE06": {"on_each_member's_sign": {"agree": 2, "disagree": 0}, "on_each_pair's_order": {"agree": 1, "disagree": 0}, "mean_difference": 0.01, "mean_absolute_difference_as_percent_of_the_mean_size": 5.9, "mean_absolute_difference_in_changes_between_members_as_percent_of_their_mean_size": 11.1}, "r²SCAN against HSE06": {"on_each_member's_sign": {"agree": 2, "disagree": 0}, "on_each_pair's_order": {"agree": 1, "disagree": 0}, "mean_difference": 0.0, "mean_absolute_difference_as_percent_of_the_mean_size": 5.9, "mean_absolute_difference_in_changes_between_members_as_percent_of_their_mean_size": 11.1}}}]}